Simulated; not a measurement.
{"formula": "Sm2Co5B2", "space_group": "Cmcm", "property": "orbital make-up of the electronic states", "method": {"name": "r²SCAN, with Löwdin's projections of the states", "program": "our DFT code", "known_error": "In our tests on 61 crystals, our DFT code and VASP agreed within 0.05 eV on a centre and 1 point on a share nine times in ten, but another choice of orbitals often changes a share by 10 to 60% of itself, and typically moves a centre by 0.1 eV, or by 0.3 for an early metal's d and 0.7 for a metal's p."}, "notes": ["Our DFT code projects the states on free atoms' orbitals, made orthogonal by Löwdin's method, and our own script averages over energy, so counts and shares are approximate.", "A shell's centre is the mean energy of the middle 80% of its filled states, over all its element's atoms, and its marks are the means around their 10% and 90% points. Its count includes its share of the bonds, so a formally empty shell has one too.", "Energies are from the Fermi level, and states are counted down to −12 eV, or −17 for Sm 5d and B 2p. A shell may have gaps between its marks, so its centre is a mean and needn't be a level. Weight in a distant band can pull a mark far out, and the centre too.", "Densities of states are of both spins, and are converged to about 5%, except beside narrow peaks and in dips. Those at the Fermi level are averaged over about 0.1 eV, so beside a steep edge they take in its tail.", "The rest of the states lies in shells that aren't named, such as most elements' outer s, or in no orbital, as between the atoms. Most metals' empty p shells aren't projected on, so their neighbours' counts and shares take in part of that weight.", "The d shell of Sm is wide enough to take in part of the neighbours' states, so its weight in the filled states and at the Fermi level can be too high.", "The remaining notes are on the crystal's structure and ground state.", "Sm is calculated as trivalent, with its 4f electrons held in the core, so their moment and levels are left out. Its PAW file is pslibrary's, regenerated with an added f projector that was set by agreement with VASP.", "r²SCAN puts the magnetic metals Cr, Fe and Co too low in energy beside many of their compounds, so one that has been made can seem unstable, most of all where that element is among its competing phases.", "r²SCAN can give a metal moments that are too large, or that the real one lacks, and can choose the wrong order."], "caution": "The crystal's structure or ground state is in some doubt; see the notes after the results.", "values": {"filled_shells": {"Sm 5d": {"electrons_per_atom": 2.5, "centre_eV": -2.42, "lower_mark_eV": -5.6, "upper_mark_eV": -0.6}, "Co 3d": {"electrons_per_atom": 7.8, "centre_eV": -1.96, "lower_mark_eV": -3.9, "upper_mark_eV": -0.6}, "B 2p": {"electrons_per_atom": 2.6, "centre_eV": -3.82, "lower_mark_eV": -6.1, "upper_mark_eV": -1.4}}, "states_at_the_fermi_level_per_eV_per_atom": 0.56, "mean_states_per_eV_per_atom_in_ranges_from_the_fermi_level": {"−1.5 to 0 eV": 1.35, "−0.3 to 0 eV": 0.68, "0 to 0.3 eV": 0.41, "0 to 1.5 eV": 0.61}, "shares_at_the_fermi_level_percent": {"Co 3d": 69, "Sm 5d": 14, "B 2p": 7, "the rest": 10}, "states_at_the_fermi_level_per_eV_per_atom_of_its_element": {"Sm 5d": 0.35, "Co 3d": 0.69, "B 2p": 0.18}}, "structure": {"cell": {"a": 5.087, "b": 8.988, "c": 19.861}, "sites": [["Sm", "8f", 0, 0.3158, 0.1756], ["Sm", "8f", 0, 0.333, 0.0218], ["Co", "4a", 0, 0, 0], ["Co", "4c", 0, 0.8166, 0.25], ["Co", "8f", 0, 0.1776, 0.609], ["Co", "8g", 0.2491, 0.5681, 0.25], ["Co", "16h", 0.2454, 0.0673, 0.1054], ["B", "8f", 0, 0.0152, 0.6783], ["B", "8f", 0, 0.3489, 0.6754]], "relaxed_in": "r²SCAN", "starting_structure": "a calculated one from the Materials Project"}, "ground_state": {"method": "r²SCAN", "program": "our DFT code", "energy_above_hull_meV_per_atom": 68, "magnetic_order_without_4f_moments": "ferrimagnetic", "kind_of_order_is_decided_in_this_method": false}, "notes_on_the_results": {"notes": ["Within 1.5 eV of the Fermi level the density of states, per eV and atom and averaged over about 0.1 eV, is highest (1.80) at −1.20 eV. Within 1.5 eV of the Fermi level it is lowest (0.37) at +0.25 eV.", "The remaining notes are on the crystal's structure and ground state.", "The crystal's relaxation began in space group P6_3/mmc with 36 atoms in the primitive cell, and didn't keep that symmetry.", "The magnetic order is undecided, since the lowest states are too close to rank with confidence.", "Against the structure on which the magnetic orders were first compared, the lowest one's relaxation strains the crystal by up to 1.1% and shifts atoms by up to 0.16 Å."]}, "run_times": {"this_property": ["Our DFT code, r²SCAN single point with density of states (36 atoms, 192 k-points, 900-point k-mesh for the density of states, spin-polarised): 7.5 min on 16 vCPUs (AMD EPYC)."]}}